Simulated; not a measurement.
{"formula": "EuSn", "space_group": "Cmcm", "property": "Bader charges", "method": {"name": "r²SCAN, with Bader's analysis of the density", "program": "our DFT code", "known_error": "In our tests on over 100 crystals, our DFT code's and VASP's mean charges of an element differed by 0.01 e in the median, and by about 0.3 e at most, in perchlorates, where our DFT code's match a calculation with all the electrons."}, "notes": ["A Bader charge is not an oxidation state: in a salt it's usually smaller, and in an alloy it also counts how the atoms share the space.", "Our own script averages the atoms' charges, and gives any maximum of the density on a bond between two like atoms of a non-metal or metalloid to those atoms.", "Electrons between the atoms, as in an electride, count as an atom's unless the density has a maximum there.", "The values leave out spin–orbit coupling.", "The remaining notes are on the crystal's structure and ground state.", "r²SCAN puts Eu's filled 4f levels too high, which narrows the gap of a compound of divalent Eu or closes it, and its volume can be 5% too small.", "r²SCAN can choose the wrong magnetic order in a metal."], "caution": "The crystal's structure or ground state is in some doubt; see the notes after the results.", "values": {"mean_charges_e": {"Eu": 1.23, "Sn": -1.23}, "mean_basin_volumes_Å3": {"Eu": 24.1, "Sn": 40.4}}, "structure": {"cell": {"a": 4.908, "b": 11.827, "c": 4.443}, "sites": [["Eu", "4c", 0, 0.1352, 0.25], ["Sn", "4c", 0, 0.4185, 0.25]], "relaxed_in": "r²SCAN", "starting_structure": "a calculated one from the Materials Project"}, "ground_state": {"method": "r²SCAN", "program": "our DFT code", "energy_above_hull_meV_per_atom": 0, "magnetic_order": "ferromagnetic"}, "notes_on_the_results": {"notes": ["The remaining notes are on the crystal's structure and ground state.", "Spin–orbit coupling takes the ground state's density of states at the Fermi level from 0.68 to 1.29 per eV per atom. So large a change may come from a sharp peak, and is then unreliable."]}, "run_times": {"this_property": ["Our DFT code, r²SCAN single point with Bader charges (4 atoms, 1,600 k-points, spin-polarised): 43 s on 16 vCPUs (AMD EPYC)."]}}